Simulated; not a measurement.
{"material": "amorphous SiO₂/largely crystalline HfO₂ with an oxide layer of 50% Eu and 50% Nb", "family": "dipole layers between amorphous silica and largely crystalline hafnia", "design": {"dopant": "Eu", "codopant": "Nb", "share": 50}, "added_cations_1e14_per_cm2": {"Eu": 3.63, "Nb": 3.63}, "method": "Learned potentials made this structure. NEP89 quenched the two films, and PET-MAD relaxed them, and then, with every mass set to 25 u, melted the middle of the stack at 5000 K, held it at 3200 K for 4.5 ps, cooled it to 1400 K in 9 ps and then to 100 K, and relaxed it. r²SCAN in VASP at 420 eV (PAW, Γ point, dipole correction) then relaxed it for up to 12 steps, towards 0.12 eV/Å. Atoms tagged 0 stayed where the potentials put them, and those tagged 2 moved as one body. A threshold shift is the vacuum step of a blank, which is the same stack with a layer of HfO₂, less this stack's. The learned potential is poor for open 4f shells, so it melted Y in place of Eu, and only the DFT relaxation tells the two apart. There Eu is trivalent, with its 4f electrons held in the core, so their levels are left out of the gap. Our DFT code has no PAW file of Eu, Gd or Yb with 4f in the core, so VASP calculated these cells. The undoped ones are our DFT code's.", "check_against_measurements": "This method missed its check: for six elements, differences between mean shifts were 0.32 V off, where 0.25 was allowed and predicting no change gives 0.44. That supports a large change's direction, and not its size. The other quantities are unchecked. No measured shift was compared for Eu. No measured shift was compared for Nb.", "limits": "There is no silicon channel, gate metal or fixed charge, and the layer was put at the interface by hand. The potentials have no explicit long-range electrostatics. PET-MAD's energies favour large dipoles more than r²SCAN's do, so it probably exaggerates differences between layers. The slab's free faces can set its gap. The melt's height is fixed by an assumed volume for each oxide, which the added thickness mostly repeats.", "note": "This is one small glass. Its step scatters from glass to glass by 0.6 to 1.2 V, depending on the layer, so only the mean of many is a prediction. A state's shares are of its weight inside VASP's PAW spheres, and another division would give other shares.", "zero_of_the_shifts": "The blank only adds HfO₂ to HfO₂, which should shift nothing, yet its vacuum step lies 0.26 ± 0.05 V from that of the stack with no layer, for an unknown cause. So the zero of these shifts is unsure by about that much, and those from the blank were mostly more negative than the measured ones. This layer's mean shift is negative from the blank and positive from the stack with no layer, so the calculation doesn't show which way it moves a threshold.", "threshold_shift_of_all_cells_V": {"mean": -0.213, "standard_error": 0.067, "cells": 127, "mean_from_the_stack_with_no_layer": 0.052}, "r2SCAN": {"vacuum_step_hafnia_less_silica_eV": -1.755, "slab_gap_eV": 2.96, "highest_filled_state_shares": {"O": 0.93, "Si": 0.0, "Hf": 0.03, "Nb": 0.0, "Eu": 0.04}, "lowest_empty_state_shares": {"O": 0.14, "Si": 0.0, "Hf": 0.04, "Nb": 0.8, "Eu": 0.02}, "threshold_shift_V": 0.095, "largest_force_left_eV_per_angstrom": 0.119, "dopants": {"Eu": {"effective_coordination_number": 4.25, "oxygen_bond_angstrom": 2.225, "share_of_its_oxygens_on_Si": 0.2, "share_of_its_oxygens_on_Hf": 0.4}, "Nb": {"effective_coordination_number": 4.85, "oxygen_bond_angstrom": 1.946, "share_of_its_oxygens_on_Si": 0.12, "share_of_its_oxygens_on_Hf": 0.47}}, "Si_O_Si_bridges": 45, "oxygens_on_one_Si": 6, "O_O_bonds": 0}, "structure_from_the_learned_potentials": {"cell_angstrom": [10.5, 10.5, 30.0], "elements": "O O O O O O Si O O O O Si O Si O O O O O O Si Si O O O Si O O Si Si O O Si O O O Si Si O O O Si O Si O Si O O O O O Si Si Si O O Si Si O Si O Si O Si O O O Si O O O Si O Hf Hf O O Hf O Hf Hf O O Hf O O Hf O O O O O Hf Hf Hf O O O O O O Hf O Hf O O O Hf O Hf O Hf Hf Hf O O Hf O O O O O O Hf O O O O O O O O Hf O O O Hf Hf O O Hf Hf O O O O O Nb Eu Nb O O O Eu Eu O O O O Nb Eu O O O Nb O O O", "tags": "011100101001001010101011100101000010110010110100011001110010010011011101122211221122222221111111222122221222111221111121211112221121122121222111111111111111111111111111", "positions_angstrom": [[5.513, 0.102, 5.752], [9.541, 0.521, 9.88], [10.499, 6.462, 12.502], [6.311, 6.897, 10.334], [1.048, 9.253, 6.515], [4.401, 6.578, 8.64], [4.317, 3.95, 9.89], [0.268, 1.223, 5.711], [5.807, 0.566, 12.893], [9.171, 1.807, 7.697], [7.974, 6.078, 5.583], [6.179, 1.619, 14.08], [6.774, 4.021, 6.561], [9.333, 6.546, 8.324], [8.112, 10.252, 12.065], [2.059, 8.61, 8.829], [9.961, 8.723, 11.142], [5.366, 3.629, 8.643], [9.456, 6.491, 9.932], [2.837, 3.448, 9.202], [5.148, 7.663, 9.537], [8.251, 4.642, 6.361], [3.825, 5.368, 10.637], [8.162, 7.014, 12.178], [7.562, 1.275, 14.869], [6.03, 10.327, 8.766], [4.247, 4.987, 6.598], [6.244, 0.017, 10.347], [10.263, 1.562, 8.849], [2.486, 8.537, 10.367], [8.074, 7.434, 7.77], [4.642, 2.486, 6.344], [9.298, 1.867, 6.077], [9.106, 3.44, 5.639], [0.012, 0.603, 12.291], [2.879, 0.58, 6.251], [6.52, 10.053, 11.895], [2.469, 5.742, 11.425], [4.71, 0.629, 8.225], [7.489, 8.835, 5.656], [2.124, 0.271, 13.686], [4.408, 0.924, 6.635], [1.865, 7.122, 10.851], [1.664, 0.546, 12.2], [7.22, 0.104, 7.712], [5.408, 4.112, 12.748], [5.75, 8.758, 8.529], [9.016, 5.047, 7.75], [2.831, 7.26, 6.695], [2.089, 1.914, 11.375], [2.041, 9.823, 11.189], [1.318, 0.357, 6.631], [1.547, 7.996, 7.422], [1.683, 3.121, 10.361], [4.301, 4.18, 13.906], [1.47, 4.481, 11.219], [7.268, 7.373, 6.336], [4.265, 6.544, 7.018], [6.099, 8.522, 12.312], [5.257, 3.793, 7.03], [1.049, 0.831, 8.168], [6.586, 7.002, 11.928], [5.643, 7.14, 6.376], [7.098, 10.354, 6.1], [5.035, 3.404, 11.272], [4.093, 8.407, 10.507], [0.276, 7.023, 7.704], [9.524, 10.279, 11.314], [6.532, 3.078, 13.376], [0.27, 2.864, 9.628], [8.124, 0.929, 5.439], [9.552, 7.179, 11.394], [2.194, 2.091, 20.799], [0.44, 1.904, 24.131], [0.441, 7.159, 24.129], [5.693, 3.057, 24.552], [0.451, 10.072, 19.027], [5.613, 8.918, 19.022], [9.194, 8.308, 24.554], [9.191, 9.744, 23.025], [0.426, 1.044, 20.471], [9.235, 10.059, 20.921], [2.186, 8.306, 24.555], [7.44, 7.16, 24.134], [7.44, 0.654, 22.544], [3.94, 0.654, 22.542], [2.191, 4.493, 23.032], [5.691, 8.308, 24.561], [9.191, 5.866, 24.502], [7.026, 7.379, 18.427], [2.59, 0.742, 16.626], [2.243, 7.288, 20.632], [4.413, 1.164, 16.974], [2.264, 8.758, 19.183], [5.653, 3.482, 19.094], [9.056, 7.363, 20.428], [7.444, 3.381, 22.737], [3.941, 5.906, 22.547], [0.444, 5.897, 22.549], [7.655, 9.915, 19.003], [0.442, 3.371, 22.74], [3.94, 7.157, 24.133], [5.688, 0.616, 24.499], [2.19, 9.742, 23.024], [3.941, 4.821, 18.925], [0.44, 8.621, 22.731], [2.193, 5.864, 24.503], [5.692, 4.497, 23.028], [5.67, 10.026, 20.788], [3.883, 0.92, 20.488], [5.77, 7.347, 20.598], [5.69, 9.745, 23.03], [9.194, 4.495, 23.031], [7.369, 6.118, 20.367], [5.692, 4.794, 20.861], [9.309, 4.809, 20.678], [2.22, 3.535, 19.304], [5.639, 2.061, 20.619], [2.189, 3.053, 24.56], [7.356, 4.738, 18.881], [3.941, 3.38, 22.743], [1.009, 5.171, 18.59], [2.11, 4.756, 20.907], [4.033, 6.24, 20.398], [3.999, 7.639, 18.83], [9.19, 0.614, 24.497], [3.942, 8.628, 22.744], [0.44, 0.647, 22.546], [9.155, 3.199, 16.971], [9.11, 2.031, 20.551], [7.44, 5.907, 22.549], [0.484, 2.548, 18.993], [7.404, 0.91, 20.426], [9.191, 3.056, 24.557], [5.689, 5.866, 24.502], [5.172, 3.187, 17.105], [7.441, 1.91, 24.127], [0.468, 6.094, 20.411], [7.44, 8.628, 22.743], [2.189, 0.612, 24.496], [3.94, 1.906, 24.128], [8.994, 3.366, 18.878], [2.204, 10.024, 20.894], [0.182, 4.235, 14.312], [2.1, 5.537, 16.068], [0.534, 7.34, 15.126], [9.212, 8.674, 17.424], [0.866, 6.626, 17.029], [9.467, 2.441, 15.094], [7.699, 6.869, 16.694], [2.58, 5.973, 13.042], [7.317, 2.156, 18.769], [4.958, 1.504, 15.103], [1.33, 9.965, 15.547], [7.914, 10.219, 16.455], [9.487, 6.097, 16.83], [3.791, 2.228, 18.856], [3.832, 10.138, 18.915], [6.354, 5.773, 16.1], [0.931, 5.85, 14.014], [4.413, 4.8, 15.901], [5.756, 10.133, 17.276], [7.482, 8.252, 15.557], [0.458, 7.53, 18.928], [9.391, 8.893, 19.251], [9.971, 0.485, 15.778], [1.872, 8.276, 17.113], [5.984, 5.664, 12.611]]}, "structure_after_r2SCAN": {"cell_angstrom": [10.5, 10.5, 30.0], "elements": "O O O O O O Si O O O O Si O Si O O O O O O Si Si O O O Si O O Si Si O O Si O O O Si Si O O O Si O Si O Si O O O O O Si Si Si O O Si Si O Si O Si O Si O O O Si O O O Si O Hf Hf O O Hf O Hf Hf O O Hf O O Hf O O O O O Hf Hf Hf O O O O O O Hf O Hf O O O Hf O Hf O Hf Hf Hf O O Hf O O O O O O Hf O O O O O O O O Hf O O O Hf Hf O O Hf Hf O O O O O Nb Eu Nb O O O Eu Eu O O O O Nb Eu O O O Nb O O O", "tags": "011100101001001010101011100101000010110010110100011001110010010011011101122211221122222221111111222122221222111221111121211112221121122121222111111111111111111111111111", "positions_angstrom": [[5.513, 0.102, 5.752], [9.549, 0.548, 9.898], [10.568, 6.548, 12.513], [6.348, 6.915, 10.313], [1.048, 9.253, 6.515], [4.401, 6.578, 8.64], [4.318, 3.931, 9.875], [0.268, 1.223, 5.711], [5.828, 0.57, 12.882], [9.171, 1.807, 7.697], [7.974, 6.078, 5.583], [6.232, 1.656, 14.026], [6.774, 4.021, 6.561], [9.333, 6.546, 8.324], [8.139, 10.261, 12.061], [2.059, 8.61, 8.829], [9.974, 8.733, 11.092], [5.366, 3.629, 8.643], [9.481, 6.478, 9.93], [2.837, 3.448, 9.202], [5.162, 7.657, 9.533], [8.251, 4.642, 6.361], [3.863, 5.35, 10.631], [8.203, 7.006, 12.158], [7.64, 1.316, 14.759], [6.03, 10.327, 8.766], [4.247, 4.987, 6.598], [6.256, 0.002, 10.346], [10.263, 1.562, 8.849], [2.505, 8.529, 10.356], [8.074, 7.434, 7.77], [4.642, 2.486, 6.344], [9.298, 1.867, 6.077], [9.106, 3.44, 5.639], [0.071, 0.567, 12.301], [2.879, 0.58, 6.251], [6.547, 10.05, 11.891], [2.504, 5.75, 11.398], [4.71, 0.629, 8.225], [7.489, 8.835, 5.656], [2.274, 0.355, 13.627], [4.408, 0.924, 6.635], [1.878, 7.106, 10.798], [1.723, 0.562, 12.166], [7.22, 0.104, 7.712], [5.435, 4.104, 12.672], [5.75, 8.758, 8.529], [9.016, 5.047, 7.75], [2.831, 7.26, 6.695], [2.093, 1.927, 11.335], [2.073, 9.817, 11.179], [1.318, 0.357, 6.631], [1.547, 7.996, 7.422], [1.675, 3.142, 10.346], [4.308, 4.162, 13.801], [1.49, 4.497, 11.223], [7.268, 7.373, 6.336], [4.265, 6.544, 7.018], [6.141, 8.517, 12.32], [5.257, 3.793, 7.03], [1.049, 0.831, 8.168], [6.628, 7.002, 11.906], [5.643, 7.14, 6.376], [7.098, 10.354, 6.1], [5.062, 3.362, 11.227], [4.11, 8.383, 10.521], [0.276, 7.023, 7.704], [9.555, 10.282, 11.315], [6.581, 3.107, 13.312], [0.264, 2.883, 9.61], [8.124, 0.929, 5.439], [9.596, 7.188, 11.382], [2.407, 2.291, 20.749], [0.667, 2.124, 24.053], [0.668, 7.379, 24.052], [5.92, 3.278, 24.475], [0.694, 10.276, 18.974], [5.821, 9.1, 18.982], [9.421, 8.529, 24.476], [9.418, 9.964, 22.948], [0.643, 1.25, 20.405], [9.462, 10.272, 20.864], [2.413, 8.527, 24.478], [7.667, 7.381, 24.056], [7.667, 0.875, 22.467], [4.167, 0.875, 22.465], [2.418, 4.714, 22.955], [5.918, 8.529, 24.484], [9.418, 6.087, 24.425], [7.207, 7.578, 18.364], [2.738, 0.959, 16.626], [2.476, 7.472, 20.582], [4.567, 1.278, 16.988], [2.494, 8.94, 19.15], [5.878, 3.654, 19.028], [9.246, 7.542, 20.356], [7.671, 3.601, 22.66], [4.168, 6.126, 22.47], [0.671, 6.118, 22.472], [7.868, 10.106, 18.937], [0.669, 3.592, 22.662], [4.167, 7.377, 24.056], [5.915, 0.837, 24.422], [2.417, 9.962, 22.946], [4.151, 5.001, 18.857], [0.668, 8.842, 22.653], [2.42, 6.085, 24.426], [5.919, 4.718, 22.95], [5.894, 10.224, 20.726], [4.09, 1.12, 20.43], [5.992, 7.526, 20.55], [5.917, 9.966, 22.952], [9.421, 4.716, 22.954], [7.577, 6.307, 20.314], [5.912, 4.983, 20.79], [9.526, 5.008, 20.641], [2.432, 3.722, 19.263], [5.842, 2.248, 20.546], [2.416, 3.274, 24.483], [7.575, 4.945, 18.806], [4.168, 3.6, 22.666], [1.206, 5.348, 18.568], [2.345, 4.956, 20.85], [4.253, 6.421, 20.333], [4.225, 7.836, 18.811], [9.417, 0.834, 24.42], [4.169, 8.849, 22.667], [0.667, 0.868, 22.468], [9.31, 3.336, 16.93], [9.326, 2.22, 20.478], [7.667, 6.128, 22.472], [0.698, 2.75, 18.955], [7.62, 1.108, 20.36], [9.418, 3.277, 24.48], [5.916, 6.087, 24.424], [5.399, 3.266, 17.079], [7.668, 2.131, 24.049], [0.694, 6.275, 20.367], [7.667, 8.849, 22.665], [2.416, 0.832, 24.418], [4.167, 2.127, 24.051], [9.209, 3.556, 18.822], [2.433, 10.227, 20.836], [0.329, 4.358, 14.31], [2.245, 5.71, 16.001], [0.648, 7.538, 15.132], [9.529, 8.819, 17.331], [1.022, 6.83, 17.01], [9.518, 2.604, 14.973], [7.834, 6.878, 16.668], [2.69, 6.06, 12.995], [7.531, 2.364, 18.744], [5.052, 1.602, 15.1], [1.47, 10.116, 15.531], [8.071, 10.286, 16.357], [9.655, 6.185, 16.858], [3.982, 2.416, 18.816], [4.048, 10.338, 18.86], [6.492, 5.784, 16.032], [1.068, 5.991, 14.03], [4.507, 4.824, 15.814], [5.921, 10.244, 17.233], [7.669, 8.262, 15.495], [0.696, 7.726, 18.935], [9.61, 9.083, 19.184], [10.096, 0.669, 15.711], [2.12, 8.452, 17.111], [6.024, 5.65, 12.557]]}, "run_times": ["melt and quench of 2 cells with the learned potential PET-MAD, 64 runs (168 atoms): 2,501 to 6,194 s each on 4 vCPUs (AMD EPYC, Intel Xeon).", "r²SCAN relaxation in VASP, 128 runs (168 atoms): 1,434 to 18,487 s each on 16 vCPUs (AMD EPYC, Intel Xeon).", "HSE06 single point in VASP, 4 runs (168 atoms): 1,682 to 2,807 s each on 16 vCPUs (AMD EPYC, Intel Xeon)."]}